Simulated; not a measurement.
{"formula": "RbLu(SO4)2", "space_group": "P2/c", "property": "Seebeck coefficient against doping and temperature", "of": {"carriers": "holes"}, "method": {"name": "Boltzmann equation at a constant relaxation time, on HSE06's bands with spin–orbit coupling, as our own script fitted them to its levels and r²SCAN's", "program": "The DFT code and BoltzTraP2 26.3.1", "known_error": "In our only tests with gaps over 1 eV in r²SCAN, on three oxides and TiCoSb, whose gaps reach 2.2 eV, it fell short of all 14 measured coefficients, typically by a third. Our checks add no k-points between the lines that a note describes, so a value can occasionally be off by several times what they show, above all where many bands cross near an edge, as in a supercell."}, "notes": ["Each mass is that of one parabolic band with as many holes and the same conductivity or Seebeck coefficient.", "The values without an axis are for grains of all orientations side by side. In so low a symmetry the axes are the conductivity's principal ones, which are found anew at each doping and temperature.", "While one sign of carrier conducts, the coefficient depends on how the relaxation time changes with energy, and not on its length. The second set of values has scattering in proportion to the density of states, which in doped crystals missed measurements by more, nearly always falling short, and sometimes had the wrong sign.", "Doping only moves the Fermi level in the static crystal's bands, which is crude at 10²¹ per cm³. Phonon drag and polarons are left out, and whether the crystal can be so doped or so heated isn't calculated.", "The remaining notes are on the crystal's structure and ground state.", "The gap in r²SCAN is typically 20 to 30% too narrow, by our tests."], "caution": "Some of these results are doubtful; see the notes after them.", "values": {"net_doping_per_cm3": [1e+18, 1e+19, 1e+20, 1e+21], "seebeck_coefficient_microvolt_per_K": {"300 K": [788, 589, 392, 198], "600 K": [854, 656, 458, 260], "900 K": [881, 683, 484, 286]}, "seebeck_coefficient_with_scattering_by_density_of_states_microvolt_per_K": {"300 K": [743, 545, 348, 160], "600 K": [843, 645, 447, 254], "900 K": [886, 687, 489, 292]}, "seebeck_coefficient_by_axis_microvolt_per_K": {"best conducting": {"300 K": [774, 576, 378, 181], "600 K": [837, 639, 440, 243], "900 K": [870, 671, 473, 274]}, "second": {"300 K": [829, 631, 434, 247], "600 K": [900, 702, 504, 305], "900 K": [908, 709, 511, 310]}, "third": {"300 K": [817, 619, 421, 228], "600 K": [854, 656, 457, 257], "900 K": [877, 678, 480, 280]}}, "conductivity_over_relaxation_time_1e18_per_ohm_m_s": {"300 K": [0.002, 0.02, 0.19, 1.7], "600 K": [0.0012, 0.012, 0.12, 1.2], "900 K": [0.00095, 0.0095, 0.095, 0.92]}, "conductivity_over_relaxation_time_by_axis_1e18_per_ohm_m_s": {"best conducting": {"300 K": [0.0043, 0.043, 0.42, 3.7], "600 K": [0.0023, 0.023, 0.23, 2.2], "900 K": [0.0017, 0.017, 0.17, 1.6]}, "second": {"300 K": [0.00095, 0.0095, 0.094, 0.89], "600 K": [0.00089, 0.0089, 0.089, 0.88], "900 K": [0.00082, 0.0082, 0.082, 0.81]}, "third": {"300 K": [0.00063, 0.0063, 0.063, 0.6], "600 K": [0.00044, 0.0044, 0.044, 0.43], "900 K": [0.00034, 0.0034, 0.034, 0.33]}}, "fermi_level_below_the_valence_band_top_eV": {"300 K": [-0.18, -0.12, -0.06, 0.0], "600 K": [-0.42, -0.3, -0.19, -0.06], "900 K": [-0.67, -0.5, -0.32, -0.13]}, "conductivity_mass_in_electron_masses": {"300 K": [14, 14, 15, 16], "600 K": [23, 23, 23, 24], "900 K": [30, 30, 30, 31]}, "seebeck_mass_in_electron_masses": {"300 K": [9.8, 9.8, 9.7, 9.4], "600 K": [8.2, 8.2, 8.2, 8.0], "900 K": [6.7, 6.7, 6.7, 6.5]}, "highest_power_factor_over_relaxation_time_1e10_W_per_m_K2_s": {"300 K": 6.8, "600 K": 7.9, "900 K": 7.5}, "doping_at_that_power_factor_per_cm3": {"300 K": 1e+21, "600 K": 1e+21, "900 K": 1e+21}, "seebeck_coefficient_at_that_power_factor_microvolt_per_K": {"300 K": 198, "600 K": 260, "900 K": 286}, "gap_of_these_bands_eV": 7.96}, "structure": {"cell": {"a": 8.791, "b": 5.081, "c": 7.591, "beta": 95.73}, "sites": [["Rb", "2e", 0, 0.1866, 0.25], ["Lu", "2f", 0.5, 0.1025, 0.25], ["S", "4g", 0.286, 0.3228, 0.8424], ["O", "4g", 0.1441, 0.3166, 0.9234], ["O", "4g", 0.2812, 0.1515, 0.6832], ["O", "4g", 0.3257, 0.4044, 0.2971], ["O", "4g", 0.4191, 0.2077, 0.9597]], "relaxed_in": "r²SCAN", "starting_structure": "a calculated one from the Materials Project"}, "ground_state": {"method": "r²SCAN", "program": "dft", "energy_above_hull_meV_per_atom": 0, "magnetic_order": "none"}, "notes_on_the_results": {"notes": ["The holes are so heavy that they may hop rather than move in bands, which the calculation assumes.", "The bands are r²SCAN's, corrected by a fit to HSE06's own levels at 50 k-points. Near the edges the fit misses a point that is left out of it by about 11 meV, on average.", "The bands have a gap of 7.96 eV, against a gap of 6.80 eV in r²SCAN with spin–orbit coupling.", "Within 0.3 eV of their top, the valence bands have maxima at the zone-boundary point k = (0.5, 0, 0) (one valley), at the zone-boundary point k = (0.5, 0.5, −0.5) (one valley, 0.03 eV lower), at the zone-boundary point k = (0.5, 0.5, −0.5) (one valley, 0.06 eV lower), at the zone-boundary point k = (0.5, 0, 0) (one valley, 0.06 eV lower) and further off at other points. Here k is in the reciprocal axes of the conventional cell. Valleys with a barrier of under 15 meV between them count as one. Where two bands cross, the interpolation can make the crossing look like a valley.", "The sums count the calculated bands' states within 1.2 eV of the band edges, with BoltzTraP2's limit on the Fermi function's argument (fd._FD_XMAX) set to 60. For the second set, our script finds the mean squared velocity at each energy in bins of 0.005 meV, on up to eight randomly shifted k-meshes.", "BoltzTraP2 interpolated the bands from 315 k-points that symmetry leaves distinct, and misses further points near the edges by about 2 meV. The crystal's lattice planes lie up to 8.7 Å apart, so each k-point near a band edge was put on a line of 12 across the zone, at right angles to those planes. As a check, the sums were repeated with lines of half as many, and with a Fourier series that is smoother from one line to the next, each time with other random shifts. That changes the given tables of Seebeck coefficients and conductivities by 4% or less, with a coefficient's size taken as at least 86 μV/K and at most 500.", "The highest power factor is sought among the dopings of 10¹⁷ to 10²¹ per cm³ that give the coefficient the carriers' own sign, and leave the Fermi level within 0.5 eV of the gap. At 300, 600 and 900 K it is still rising at one of those limits."]}, "run_times": {"this_property": ["r²SCAN+SOC single point with band energies, 5 runs (24 atoms, 32 k-points): from 21 s (bands at 8 k-points) to 54 s (bands at 35 k-points) on 16 vCPUs (Intel Xeon), summing to 3.6 min.", "Gaussian-process model of a hybrid's correction to the bands, 4 runs: 2 to 3 s each on 4 vCPUs (AMD EPYC), summing to 9 s.", "HSE06+SOC single point with band energies, 7 runs (24 atoms, 18 k-points, bands at 6 k-points, light settings): 42 s to 2.5 min each on 32 vCPUs, summing to 14 min.", "r²SCAN+SOC single point with band energies, 3 runs (24 atoms, 32 k-points, bands at 77 k-points): 2.3 to 3.0 min each on 16 vCPUs (Intel Xeon), summing to 7.7 min.", "BoltzTraP2, band interpolation and Boltzmann transport, 3 runs (24 atoms, 19 bands): from 28 s (237 irreducible k-points) to 29 s (315 irreducible k-points) on 4 vCPUs (AMD EPYC), summing to 85 s.", "BoltzTraP2, band interpolation and search for valleys (24 atoms, 19 bands, 90 irreducible k-points): 3 s on 4 vCPUs (AMD EPYC).", "Together these used 11 vCPU-hours."]}}